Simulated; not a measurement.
{"series": "Crystals in C2/m with 2+2 Bi, 4 S and 2+2+2 X in the primitive cell: Hall coefficients", "what_changes": "the element X, and at times its site or the structure's type", "about": "These values are gathered from the members' own records, and the series may have further members that aren't given here. A pair of members is compared in the methods that have both. The methods disagree on it if two put it in opposite orders, each by more than any stated margin, and it's otherwise too close to tell if one is within that margin. Signs are counted likewise. A percentage is null where the mean size is within the margin. Agreement between methods doesn't show that they're right.", "quantities": [{"quantity": "the mean weak-field Hall coefficient at 295 K, for equal mean free paths, in 1e-10 m³/C", "methods_and_checks": ["Plane-wave PAW DFT, on perfect crystals at zero pressure, some of which may really be disordered, or stable only at another pressure or temperature. The main method is r²SCAN. Every method takes the main one's 0 K lattice. The transport is semiclassical, and the scattering isn't calculated: all states are assumed to have equal paths. The mean is a third of the Hall tensor's trace, and is negative for electrons. Our Hall coefficients missed their lab check, which was fixed beforehand for equal paths. In 15 nonmagnetic compounds at room temperature, two of them silicides and none an aluminide, the main method's differed from the measured ones by a median 59%, with one sign wrong, and 5 of 14 elements' signs were wrong too. For equal times the compounds' differed by 57%, with no sign wrong. With the phonons' own scattering they differed by 39%, with no sign wrong, in the 14 that gave a value. Most of the measurements are of films or were read off figures, and three doubtful ones were left out. Other studies of three of our worst misses, which we looked for only afterwards, differ from those used by up to tenfold and lie nearer to ours, so these figures may overstate our errors up to twofold."], "members": [{"member": "Ni3Bi2S2 (C2/m)", "note": "In HSE06 the program warned of a possible lower state, with a gap or unpaired spins, though true metals can get that warning too. None was searched for. In r²SCAN its bands' parts of the mean Hall coefficient for equal paths nearly cancel, so unequal scattering could change even its sign.", "r²SCAN": 1.15, "PBEsol": 0.142, "LAK": 1.78, "HSE06": 1.53, "r²SCAN with spin–orbit coupling": -1.06}, {"member": "Rh3Bi2S2 (C2/m)", "note": "In HSE06 the program warned of a possible lower state, with a gap or unpaired spins, though true metals can get that warning too. None was searched for. For a field along at least one axis, the Hall coefficient's sign depends on the scattering. In r²SCAN its bands' parts of the mean Hall coefficient for equal paths nearly cancel, so unequal scattering could change even its sign. In r²SCAN its ρλ differs 2.5-fold between directions, so a polycrystal's Hall coefficient can lie far from this mean.", "r²SCAN": -3.03, "PBEsol": -3.45, "LAK": -3.22, "HSE06": -0.838, "r²SCAN with spin–orbit coupling": 3.1}, {"member": "Pd3Bi2S2 (C2/m)", "note": "In HSE06 the program warned of a possible lower state, with a gap or unpaired spins, though true metals can get that warning too. None was searched for. In r²SCAN its bands' parts of the mean Hall coefficient for equal paths nearly cancel, so unequal scattering could change even its sign. In r²SCAN its ρλ differs 2.1-fold between directions, so a polycrystal's Hall coefficient can lie far from this mean.", "r²SCAN": 1.36, "PBEsol": 0.226, "LAK": 1.74, "HSE06": 1.77, "r²SCAN with spin–orbit coupling": -2.04}], "agreement": {"margin": 0.05, "all methods": {"on_each_member's_sign": {"agree": 0, "disagree": 3}, "on_each_pair's_order": {"agree": 0, "disagree": 3}}, "PBEsol against r²SCAN": {"on_each_member's_sign": {"agree": 3, "disagree": 0}, "on_each_pair's_order": {"agree": 3, "disagree": 0}, "mean_difference": -0.854, "mean_absolute_difference_as_percent_of_the_mean_size": 46.2, "mean_absolute_difference_in_changes_between_members_as_percent_of_their_mean_size": 16.3}, "LAK against r²SCAN": {"on_each_member's_sign": {"agree": 3, "disagree": 0}, "on_each_pair's_order": {"agree": 2, "disagree": 0, "too_close_to_tell": 1}, "mean_difference": 0.273, "mean_absolute_difference_as_percent_of_the_mean_size": 21.7, "mean_absolute_difference_in_changes_between_members_as_percent_of_their_mean_size": 18.7}, "HSE06 against r²SCAN": {"on_each_member's_sign": {"agree": 3, "disagree": 0}, "on_each_pair's_order": {"agree": 3, "disagree": 0}, "mean_difference": 0.994, "mean_absolute_difference_as_percent_of_the_mean_size": 53.8, "mean_absolute_difference_in_changes_between_members_as_percent_of_their_mean_size": 41.3}, "r²SCAN with spin–orbit coupling against r²SCAN": {"on_each_member's_sign": {"agree": 0, "disagree": 3}, "on_each_pair's_order": {"agree": 0, "disagree": 3}, "mean_difference": 0.173, "mean_absolute_difference_as_percent_of_the_mean_size": 211.9, "mean_absolute_difference_in_changes_between_members_as_percent_of_their_mean_size": 217.1}}}, {"quantity": "the mean weak-field Hall coefficient at 295 K, for equal relaxation times, in 1e-10 m³/C", "methods_and_checks": ["Plane-wave PAW DFT, on perfect crystals at zero pressure, some of which may really be disordered, or stable only at another pressure or temperature. The main method is r²SCAN. Every method takes the main one's 0 K lattice. The transport is semiclassical, and the scattering isn't calculated: all states are assumed to have equal times. The mean is a third of the Hall tensor's trace, and is negative for electrons. Our Hall coefficients missed their lab check, which was fixed beforehand for equal paths. In 15 nonmagnetic compounds at room temperature, two of them silicides and none an aluminide, the main method's differed from the measured ones by a median 59%, with one sign wrong, and 5 of 14 elements' signs were wrong too. For equal times the compounds' differed by 57%, with no sign wrong. With the phonons' own scattering they differed by 39%, with no sign wrong, in the 14 that gave a value. Most of the measurements are of films or were read off figures, and three doubtful ones were left out. Other studies of three of our worst misses, which we looked for only afterwards, differ from those used by up to tenfold and lie nearer to ours, so these figures may overstate our errors up to twofold."], "members": [{"member": "Ni3Bi2S2 (C2/m)", "note": "In HSE06 the program warned of a possible lower state, with a gap or unpaired spins, though true metals can get that warning too. None was searched for. In r²SCAN its bands' parts of the mean Hall coefficient for equal paths nearly cancel, so unequal scattering could change even its sign.", "r²SCAN": 3.58, "PBEsol": 3.22, "LAK": 3.81, "HSE06": 3.13, "r²SCAN with spin–orbit coupling": -0.767}, {"member": "Rh3Bi2S2 (C2/m)", "note": "In HSE06 the program warned of a possible lower state, with a gap or unpaired spins, though true metals can get that warning too. None was searched for. For a field along at least one axis, the Hall coefficient's sign depends on the scattering. In r²SCAN its bands' parts of the mean Hall coefficient for equal paths nearly cancel, so unequal scattering could change even its sign. In r²SCAN its ρλ differs 2.5-fold between directions, so a polycrystal's Hall coefficient can lie far from this mean.", "r²SCAN": -1.29, "PBEsol": -1.65, "LAK": -1.41, "HSE06": 1.85, "r²SCAN with spin–orbit coupling": -1.12}, {"member": "Pd3Bi2S2 (C2/m)", "note": "In HSE06 the program warned of a possible lower state, with a gap or unpaired spins, though true metals can get that warning too. None was searched for. In r²SCAN its bands' parts of the mean Hall coefficient for equal paths nearly cancel, so unequal scattering could change even its sign. In r²SCAN its ρλ differs 2.1-fold between directions, so a polycrystal's Hall coefficient can lie far from this mean.", "r²SCAN": 4.23, "PBEsol": 4.32, "LAK": 4.04, "HSE06": 4.0, "r²SCAN with spin–orbit coupling": 0.945}], "agreement": {"margin": 0.05, "all methods": {"on_each_member's_sign": {"agree": 1, "disagree": 2}, "on_each_pair's_order": {"agree": 3, "disagree": 0}}, "PBEsol against r²SCAN": {"on_each_member's_sign": {"agree": 3, "disagree": 0}, "on_each_pair's_order": {"agree": 3, "disagree": 0}, "mean_difference": -0.21, "mean_absolute_difference_as_percent_of_the_mean_size": 8.9, "mean_absolute_difference_in_changes_between_members_as_percent_of_their_mean_size": 8.2}, "LAK against r²SCAN": {"on_each_member's_sign": {"agree": 3, "disagree": 0}, "on_each_pair's_order": {"agree": 3, "disagree": 0}, "mean_difference": -0.0267, "mean_absolute_difference_as_percent_of_the_mean_size": 5.9, "mean_absolute_difference_in_changes_between_members_as_percent_of_their_mean_size": 7.6}, "HSE06 against r²SCAN": {"on_each_member's_sign": {"agree": 2, "disagree": 1}, "on_each_pair's_order": {"agree": 3, "disagree": 0}, "mean_difference": 0.82, "mean_absolute_difference_as_percent_of_the_mean_size": 42.0, "mean_absolute_difference_in_changes_between_members_as_percent_of_their_mean_size": 65.0}, "r²SCAN with spin–orbit coupling against r²SCAN": {"on_each_member's_sign": {"agree": 2, "disagree": 1}, "on_each_pair's_order": {"agree": 3, "disagree": 0}, "mean_difference": -2.49, "mean_absolute_difference_as_percent_of_the_mean_size": 85.7, "mean_absolute_difference_in_changes_between_members_as_percent_of_their_mean_size": 81.8}}}, {"quantity": "the transverse magnetoresistance at 295 K, in 10 T and for a path of 10 nm, in %", "methods_and_checks": ["Plane-wave PAW DFT, on perfect crystals at zero pressure, some of which may really be disordered, or stable only at another pressure or temperature. The main method is r²SCAN. Every method takes the main one's 0 K lattice. The transport is semiclassical, and the scattering isn't calculated: all states are assumed to have equal paths. It's a mean over three axes at right angles, and has no lab check."], "members": [{"member": "Ni3Bi2S2 (C2/m)", "note": "In HSE06 the program warned of a possible lower state, with a gap or unpaired spins, though true metals can get that warning too. None was searched for.", "r²SCAN": 1.4, "PBEsol": 1.6, "LAK": 1.3, "HSE06": 1.3, "r²SCAN with spin–orbit coupling": 1.3}, {"member": "Rh3Bi2S2 (C2/m)", "note": "In HSE06 the program warned of a possible lower state, with a gap or unpaired spins, though true metals can get that warning too. None was searched for.", "r²SCAN": 1.2, "PBEsol": 1.2, "LAK": 1.3, "HSE06": 1.3, "r²SCAN with spin–orbit coupling": 1.4}, {"member": "Pd3Bi2S2 (C2/m)", "note": "In HSE06 the program warned of a possible lower state, with a gap or unpaired spins, though true metals can get that warning too. None was searched for.", "r²SCAN": 1.6, "PBEsol": 1.7, "LAK": 1.6, "HSE06": 1.6, "r²SCAN with spin–orbit coupling": 1.1}], "agreement": {"margin": 0.01, "all methods": {"on_each_member's_sign": {"agree": 3, "disagree": 0}, "on_each_pair's_order": {"agree": 0, "disagree": 3}}, "PBEsol against r²SCAN": {"on_each_member's_sign": {"agree": 3, "disagree": 0}, "on_each_pair's_order": {"agree": 3, "disagree": 0}, "mean_difference": 0.1, "mean_absolute_difference_as_percent_of_the_mean_size": 7.1, "mean_absolute_difference_in_changes_between_members_as_percent_of_their_mean_size": 50.0}, "LAK against r²SCAN": {"on_each_member's_sign": {"agree": 3, "disagree": 0}, "on_each_pair's_order": {"agree": 2, "disagree": 0, "too_close_to_tell": 1}, "mean_difference": 0.0, "mean_absolute_difference_as_percent_of_the_mean_size": 4.8, "mean_absolute_difference_in_changes_between_members_as_percent_of_their_mean_size": 50.0}, "HSE06 against r²SCAN": {"on_each_member's_sign": {"agree": 3, "disagree": 0}, "on_each_pair's_order": {"agree": 2, "disagree": 0, "too_close_to_tell": 1}, "mean_difference": 0.0, "mean_absolute_difference_as_percent_of_the_mean_size": 4.8, "mean_absolute_difference_in_changes_between_members_as_percent_of_their_mean_size": 50.0}, "r²SCAN with spin–orbit coupling against r²SCAN": {"on_each_member's_sign": {"agree": 3, "disagree": 0}, "on_each_pair's_order": {"agree": 0, "disagree": 3}, "mean_difference": -0.133, "mean_absolute_difference_as_percent_of_the_mean_size": 19.0, "mean_absolute_difference_in_changes_between_members_as_percent_of_their_mean_size": 175.0}}}]}